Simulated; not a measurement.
{"fragment": "Cl", "formula": "Cl", "covered_by": "Cl*, 8 in the cell, or 7.8 a nm²", "face": "IrAl(110)", "about": "Part of a network of reactions for the thermal atomic layer deposition of IrAl on itself. The slab was cut from the crystal at rev-vdW-DF2's lattice (a = 3.006 Å), and is 6.5 Å thick, with its lowest 50% of atoms held and Al and Ir outermost. In rev-vdW-DF2 it had the lowest surface energy, by only 1 to 3%, of 8 endings of 5 low-index faces that aren't polar, each in its smallest cell, at chemical potentials midway between those of the film's equilibria with its two neighbouring solids. In rev-vdW-DF2's tests of this slab with Cl, CO and an adatom, a finer k-mesh than the energies' moved an energy of adsorption by up to 0.04 eV (2.2%), a wider cell (where the site was the same) by 0.02 eV (1.0%), and more held layers by 0.08 eV (4.1%), where the percentages are of those energies' mean size.", "method": "Plane-wave PAW DFT in our DFT code. rev-vdW-DF2 made the structures and vibrations, from starts that learned potentials proposed, and r²SCAN+rVV10, optB88-vdW and RPBE are single points on those structures. optB88-vdW is close kin to rev-vdW-DF2, so their agreement shows little. RPBE has no dispersion, so it binds large fragments too weakly, to the slab and to each other. A star marks what is adsorbed. Energies are electronic, with no zero-point energy unless they say so. PET-MAD ran with D3 dispersion. The slab is Al32Ir32, with its lowest 32 atoms held, in a cell of 1.02 nm² by 22.5 Å, with a dipole correction. Its k-mesh is 2×2 shifted for structures and 3×3 for energies, which are extrapolated from a Gaussian smearing of 0.2 eV. Each energy had a search for lower electronic states. rev-vdW-DF2's also tested for a magnet, and the other methods have spin only where it found one. In a bond or a structure the slab's atoms are marked (s) and the layer's (l), and z is from the slab's highest atom under the layer alone. Atoms count as bonded within 1.22 times the sum of their covalent radii plus 0.1 Å, and hollows of different stacking aren't told apart. Wavenumbers are with the slab held still, so by the reduced mass the stretch of a bond to one of its atoms is too low, by up to about half where that atom is much the lighter. The layer is held still too, so the stretch of a heavy atom's bond to one of its light atoms can be several times too low. The layer's copies are spectators, and whatever the equation names is added to them. Every structure has that same count, which stay whole on the slab but are arranged anew, and its energy is taken against the layer alone, as its own search arranged it, which needn't be the lowest way. What is added can squeeze the spectators into the rest of a small cell, which can cost more than on a wide face at this coverage. Only a metal atom that is added, bare or in a complex, may bond to spectators, and not if one of its ligands is their like. Any other bond to one counts as another species, and so as another step. Whether such a layer would form, or last at a process's temperature, isn't tested here.", "the_layer_alone_in_rev-vdW-DF2": {"copies_by_their_bonds": {"Cl to 2 Al and 1 Ir": 8}}, "known_errors": ["Against 9 binding energies of H, O and small molecules on Ru, Rh and Ir, derived from measurements, the mean absolute error was 0.33 eV (29% of the mean size) in rev-vdW-DF2, 0.49 (43%) in r²SCAN+rVV10, 0.33 (29%) in optB88-vdW and 0.29 (25%) in RPBE. In rev-vdW-DF2, all of them were too strong. RPBE's error is mostly that of NH₃ and two alkanes, which it binds too weakly or not at all. In rev-vdW-DF2, 7 differences between them of over 0.2 eV (0.61 on average) were 25% off, and 100% had the right sign. So rev-vdW-DF2 missed our pass mark (0.2 eV and 25%, with differences under 50% off and 85% right in sign). Trends between faces are barely tested. No measured case had a halogen, a precursor or a large ligand, or was on Mo or a compound.", "That check is of clean faces. Among spectators only two values were checked, water's binding among O on Ru and CO's barrier to burning among O on Rh (with 0.44 of a layer, against the measured 0.5), and the mean absolute error was 0.18 eV (20% of the mean size) in rev-vdW-DF2, 0.33 (37%) in r²SCAN+rVV10, 0.18 (21%) in optB88-vdW and 0.27 (30%) in RPBE. These are too few for a pass.", "A lower arrangement may exist. A fragment that is no step's reactant has seldom had such a start.", "Of 161 random states and tops on covered faces, a search twice as long from another seed found one lower by over 0.1 eV for 29 (18%), by 1.12 eV at most, and only a higher one for 25. It found one for 1 of the 2 that had none.", "In 14 random cases with no spin in the narrower cells, VASP's r²SCAN+rVV10 gave the saddles' heights over their two ends within 0.008 eV of this program's on average (1.0% of their mean size), and 0.04 eV at worst."], "search": "The learned potential PET-MAD relaxed 72 starts, and then 32 changes to the lowest. Another learned potential relaxed the lowest again. DFT relaxed 6 of the proposed structures.", "reaction": "Cl(g) → Cl*", "its_energy_eV": {"covered": {"rev-vdW-DF2": -2.14, "r²SCAN+rVV10": -2.2, "optB88-vdW": -2.14, "RPBE": -1.36, "range": "0.84 eV, 43% of their mean size (0.06 eV without RPBE)", "signs": "agree"}, "clean": {"rev-vdW-DF2": -3.3, "r²SCAN+rVV10": -3.38, "optB88-vdW": -3.26, "RPBE": -2.78}}, "rise_from_the_clean_face_eV": {"rev-vdW-DF2": 1.16, "r²SCAN+rVV10": 1.18, "optB88-vdW": 1.12, "RPBE": 1.42, "range": "0.30 eV, 25% of their mean size (0.06 eV without RPBE)", "signs": "agree"}, "in_rev-vdW-DF2": {"bonded": "Cl to 1 Al", "bonded_on_the_clean_face": "Cl to 2 Al and 1 Ir", "bonds_to_the_slab_Å": {"Cl1–Al(s)": [2.15]}, "bader_charge_e": -0.77, "work_function_eV": {"the_layer_alone": 5.58, "with_it": 6.15}, "to_the_nearest_spectators_Å": ["Cl1–Cl(l) 3.63", "Cl1–Cl(l) 3.63", "Cl1–Cl(l) 3.75"], "structure_Å": "Cl1 0.00 0.00 2.62; Al(s) 0.00 0.00 0.47; Cl(l) 1.52 -3.21 1.84; Cl(l) -1.52 3.20 1.84; Cl(l) 3.55 -0.69 1.62"}, "run_times": ["a search for a fragment's layers with the learned potential PET-MAD (80 atoms): 2,032 s on 16 vCPUs (AMD EPYC).", "anneals by molecular dynamics, and relaxations with a learned potential, and not DFT, 2 runs (72 to 73 atoms): 93 to 96 s each on one shared H100.", "relaxations with a learned potential, and not DFT, 3 runs (72 to 73 atoms): 1 to 2 s each on one shared H100.", "rev-vdW-DF2 relaxation of a slab in our DFT code, 14 runs (72 to 73 atoms): 19 to 107 s each on 16 vCPUs (AMD EPYC, Intel Xeon).", "rev-vdW-DF2 single point on a slab in our DFT code, with a search for lower electronic states, 4 runs (72 to 73 atoms): 19 to 326 s each on 16 vCPUs (AMD EPYC, Intel Xeon).", "a search for a fragment's poses with the learned potential PET-MAD (65 atoms): 33 s on 16 vCPUs (AMD EPYC).", "a search for a fragment's poses among spectators with the learned potential PET-MAD (73 atoms): 157 s on 16 vCPUs (AMD EPYC).", "r²SCAN+rVV10 single point on a slab in our DFT code, with a search for lower electronic states, 2 runs (72 to 73 atoms): 97 to 115 s each on 16 vCPUs (AMD EPYC).", "optB88-vdW single point on a slab in our DFT code, with a search for lower electronic states, 2 runs (72 to 73 atoms): 28 to 40 s each on 16 vCPUs (AMD EPYC).", "RPBE single point on a slab in our DFT code, with a search for lower electronic states, 2 runs (72 to 73 atoms): 33 to 35 s each on 16 vCPUs (AMD EPYC, Intel Xeon).", "rev-vdW-DF2 force constants of an adsorbate by finite differences in our DFT code (73 atoms): 138 s on 16 vCPUs (Intel Xeon)."]}